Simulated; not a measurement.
{"formula": "Zn4B6O13", "space_group": "I-43m", "property": "point defect", "of": {"defect": "Ge on B's site"}, "method": {"name": "HSE06 supercell at one k-point, with the atoms held where r²SCAN left them after a search in PBEsol, and corrected for its size", "program": "VASP 6.6.1, with our DFT code for the band gap and the permittivities, and pydefect 0.10.1 for the correction"}, "notes": ["Charges from +1 to −1 were calculated, in a supercell of 92 atoms whose images lie 10.6 Å apart. There, at one mean-value k-point, away from Γ, VASP relaxed ten defect structures with PBEsol, and then, with r²SCAN, the best at each charge that the defect held. A relaxation stops, often at its first step in the second functional, once it is predicted to gain under 4 meV more in the first or 8 meV in the second, and that gain is counted. One that runs out of steps may have up to 50 meV left. The size correction (after Kumagai and Oba) uses a static permittivity of 7.3.", "Only the nearest neighbours are listed, so longer bonds may be left out.", "The remaining notes are on the crystal's structure and ground state.", "The gap in r²SCAN is typically 20 to 30% too narrow, by our tests."], "caution": "Some of these results are doubtful; see the notes after them.", "structure": {"cell": {"a": 7.462}, "sites": [["Zn", "8c", 0.1527, 0.1527, 0.1527], ["B", "12d", 0.25, 0.5, 0], ["O", "2a", 0, 0, 0], ["O", "24g", 0.14, 0.14, 0.4151]], "relaxed_in": "r²SCAN", "starting_structure": "a measured one from the Crystallography Open Database"}, "values": {"host_band_gap_eV": 5.48, "stable_charges": null, "transition_levels": [{"charges": "+1/-1", "above_valence_band_eV": null, "below_conduction_band_eV": null}]}, "ground_state": {"method": "r²SCAN", "program": "our DFT code", "energy_above_hull_meV_per_atom": 0, "magnetic_order": "none"}, "notes_on_the_results": {"notes": ["VASP then ran HSE06 on four of the defect's structures and on the perfect cell, with the atoms held. Those are the states that were stable in r²SCAN or might become so, and the hybrid hasn't tested any other charge. The valence-band top is the perfect cell's highest level, moved by r²SCAN's step from its k-point to the true top, and the gap of 5.5 eV is HSE06's by our DFT code.", "As the Fermi level rises through the gap, the defect's charge seems to go from +1 to −1. (+1/−1) isn't settled: at a charge of 0, the study in r²SCAN, with self-interaction taken out, traps its electron, and the hybrid binds it less than that study does, and by under 0.6 eV if at all, on a structure from that study. Whatever that state's energy, the charges +1 and −1 cross 4.96 eV above the valence-band top and 0.51 eV below the conduction-band bottom, so the donor level is at least that deep. The charge of −1 may not be stable at all, since the state at a charge of 0 may lie lower.", "Counting from the valence-band top, the study from r²SCAN's energies, in the same gap, has (+1/0) at 4.73 eV; (0/−1) unsettled at 5.02 eV. That study's energy at a charge of 0 isn't plain r²SCAN's, whose self-interaction tends to spread a carrier. The trapped electron's energy is taken from its orbital, as calculated in the same structure without that carrier. Not all of that study's levels are settled.", "At a charge of +1, it has 4 O at 1.74 Å, where B had 4 O at 1.47 Å. At a charge of −1, it has 4 O at 1.83 to 1.98 Å, where B had 4 O at 1.47 Å, and lies 0.6 Å off the site, and one O atom has moved 0.9 Å away from the defect's site.", "With self-interaction taken out, the study in r²SCAN traps an electron 0.74 eV from the conduction-band bottom, at a charge of 0. Methods can differ by half an eV or more on such a carrier, even on one structure.", "These further numbers aren't settled. A state at a charge of 0 isn't counted, since a carrier is bound less than in r²SCAN with its self-interaction taken out. If it is counted, then by HSE06's own states, at +1, 0 and −1, the metastable (+1/0) lies 0.12 eV below the conduction-band bottom.", "HSE06 often makes so wide a gap too narrow, by a few tenths of an eV or, in the widest, by over 2 eV, so levels may lie further from one edge or both than is given, and one just inside the true gap may be missed."], "on_the_method": {"known_error": "Twenty donors' levels were 0.13 eV from measured ones on average, but the eight deeper than 0.1 eV were 0.3 off and the worst 1.2."}}, "run_times": {"this_property": ["Our DFT code, r²SCAN single point (23 atoms, 4×4×4 k-mesh): 10 s on 4 vCPUs (AMD EPYC).", "Our DFT code, HSE06 single point with band energies (23 atoms, 3×3×3 k-mesh, bands at 1 k-point): 18 s on 16 vCPUs (AMD EPYC).", "Our DFT code, r²SCAN single point with band energies (23 atoms, 5×5×5 k-mesh, bands at 4 k-points): 12 s on 4 vCPUs (AMD EPYC).", "Our DFT code, r²SCAN DFPT Γ-point phonons, permittivity and Born charges with their ground state (23 atoms, 4×4×4 k-mesh, further k-points of its own for the field's response): 81 s on 4 vCPUs (AMD EPYC 9R45).", "pydefect, finite-size charge corrections, 17 runs: 1 to 3 s each on 4 vCPUs (AMD EPYC), summing to 35 s.", "Its runs, timed or not, include those on the perfect crystal, and the semilocal search for the defect's structures."]}}